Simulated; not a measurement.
{"formula": "Rb3NaPb2F9", "space_group": "P-3m1", "property": "plasma frequency and Fermi velocity", "method": {"name": "r²SCAN", "program": "The DFT code and BoltzTraP2 26.3.1", "known_error": "In our tests on 28 metals, its plasma frequencies missed the measured ones by 13% in the median and were mostly too high, most of all in the magnets Fe and FeSn, at 1.7 and 2.6 times the measured."}, "notes": ["BoltzTraP2 interpolated the bands from 231 irreducible k-points. The sums over the Fermi surface are at 300 K, without spin–orbit coupling. The plasma frequency is Drude's, unscreened. All electrons are taken to have one mean free path λ, which isn't calculated. Correlations that make electrons heavier are left out."], "caution": "The crystal's structure or ground state is in some doubt; see the notes after the results.", "values": {"plasma_frequency_eV": 1.25, "rms_fermi_velocity_1e5_m_per_s": 2.29, "resistivity_times_mean_free_path_1e-16_ohm_m2": 73.4, "lowest_plasma_frequency_eV": 0.36, "highest_plasma_frequency_eV": 1.51, "resistivity_times_mean_free_path_along_best_axis_1e-16_ohm_m2": 50.5, "resistivity_times_mean_free_path_along_worst_axis_1e-16_ohm_m2": 818}, "structure": {"cell": {"a": 6.425, "c": 8.034}, "sites": [["Rb", "1a", 0, 0, 0], ["Rb", "2d", "1/3", "2/3", 0.3573], ["Na", "1b", 0, 0, 0.5], ["Pb", "2d", "1/3", "2/3", 0.8213], ["F", "3e", 0.5, 0, 0], ["F", "6i", 0.168, 0.832, 0.659]], "relaxed_in": "r²SCAN", "starting_structure": "a calculated one from the Alexandria database"}, "ground_state": {"method": "r²SCAN", "program": "dft", "energy_above_hull_meV_per_atom": 60, "magnetic_order": "none"}, "notes_on_the_results": {"notes": ["The plasma frequency is 1.51 eV in the ab plane and 0.36 along c, with a root mean square of 1.25. On their own k-mesh, these sums have 0.22 states per eV and atom at the Fermi level.", "The resistivity times λ is 50.5 × 10⁻¹⁶ Ω m² in the ab plane and 818 along c, with a harmonic mean of 73.4.", "The remaining notes are on the crystal's structure and ground state.", "The ground state's Fermi level lies about 0.5 eV below a gap of about 4.4 eV, with 1 hole between them for every 15 atoms.", "In our runs, under 1% of the halogen-rich crystals that began from a measured structure were metals without moments. So the real crystal may distort, split its valences or take moments, and have a gap, though HSE06 seldom opened one in such a metal's own structure."]}, "run_times": {"this_property": ["r²SCAN single point with band energies, 5 runs (15 atoms, 144 k-points): from 13 s (bands at 38 k-points) to 29 s (bands at 320 k-points) on 16 vCPUs (Intel Xeon), summing to 1.9 min.", "BoltzTraP2, band interpolation and Boltzmann transport, 3 runs (15 atoms): from 2 s (2 bands, 38 irreducible k-points) to 2 s (2 bands, 231 irreducible k-points) on 4 vCPUs (AMD EPYC), summing to 6 s.", "Together these used 31 vCPU-minutes."]}}